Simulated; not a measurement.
{"formula": "Fe3Ge", "space_group": "Fm-3m", "property": "magnetocrystalline anisotropy and orbital moments", "method": {"name": "r²SCAN with spin–orbit coupling, by second variation with a local stand-in for r²SCAN's exchange–correlation kernel in the spins' response", "program": "dft", "known_error": "We haven't tested its orbital moments against measurements."}, "notes": ["Orbital moments are means over a site's atoms, within atomic spheres, in second variation, and positive where parallel to the atom's spin.", "The finest k-mesh has 729 points, with 40 empty bands and a smearing of 0.1 eV.", "An element's sites are numbered as they come in the structure.", "The remaining notes are on the crystal's structure and ground state.", "A real form can lie above another if it is made at high pressure or temperature. DFT can also misrank two forms, as r²SCAN puts rutile above anatase, and hcp Co above bcc.", "r²SCAN puts the magnetic metals Cr, Fe and Co too low in energy beside many of their compounds, so one that has been made can seem unstable, most of all where that element is among its competing phases.", "r²SCAN can give a metal moments that are too large, or that the real one lacks, and can choose the wrong order."], "structure": {"cell": {"a": 5.753}, "sites": [["Fe", "4a", 0, 0, 0], ["Fe", "8c", 0.25, 0.25, 0.25], ["Ge", "4b", 0.5, 0.5, 0.5]], "relaxed_in": "r²SCAN", "starting_structure": "a calculated one from the Materials Project"}, "values": {"anisotropy_constant_MJ_per_m3": null, "spin_magnetisation_T": 1.77, "orbital_moments_μB": {"spins along a": {"Fe1": 0.038, "Fe2": 0.068, "Ge": 0.002}}}, "measured": ["Measured: saturation moment per atom 1.323 μB (saturation magnetisation)."], "ground_state": {"method": "r²SCAN", "program": "dft", "energy_above_hull_meV_per_atom": 65, "magnetic_order": "ferromagnetic"}, "notes_on_the_results": {"notes": ["Spin–orbit coupling is added to the collinear state by second variation. In r²SCAN the spin moments within atomic spheres are Fe1 2.72, Fe2 2.44, Ge −0.06 μB.", "The crystal and its order are cubic, so to second order in the coupling no direction is favoured. The fourth-order constant that is left isn't calculated. In a metal it is usually some hundredths of a MJ/m³, but can be much more where an atom has a large orbital moment.", "The remaining notes are on the crystal's structure and ground state.", "The crystal lies 65 meV per atom above another structure of this formula, one from the Materials Project in space group Pm-3m."]}, "run_times": {"this_property": ["r²SCAN single point with force-theorem magnetic anisotropy (4 atoms, 9×9×9 k-mesh, spin-polarised): 30 s on 4 vCPUs (Intel Xeon)."]}}